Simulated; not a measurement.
{"formula": "Ca5P3F", "space_group": "P6_3/mcm", "property": "band gap under pressure", "method": {"name": "r²SCAN, from cells of slightly less and more volume with the shape and atoms relaxed, at 0 K", "program": "dft", "known_error": "In our tests of r²SCAN on nine mostly stiff crystals without moments, the gap's dE/d ln V was on average 1.0 eV from the measured one and its dE/dP 7 meV per GPa, though a soft crystal's error per GPa can be many times that."}, "caution": "Some of these results are doubtful; see the notes after them.", "values": {"gap_slope_with_pressure_meV_per_GPa": -31.5, "gap_slope_with_log_volume_eV": 1.77, "least_direct_gap_slope_with_log_volume_eV": 1.64, "hydrostatic_bulk_modulus_GPa": 56.1}, "structure": {"cell": {"a": 8.237, "c": 6.509}, "sites": [["Ca", "4d", "1/3", "2/3", 0], ["Ca", "6g", 0.2468, 0, 0.25], ["P", "6g", 0.6086, 0, 0.25], ["F", "2b", 0, 0, 0]], "relaxed_in": "r²SCAN", "starting_structure": "a calculated one from the Open Quantum Materials Database"}, "ground_state": {"method": "r²SCAN", "program": "dft", "energy_above_hull_meV_per_atom": 0, "band_gap_eV": 1.01, "magnetic_order": "none"}, "notes_on_the_results": {"notes": ["With 2% less and more volume (steps of 0.02 in ln V), and the shape and atoms relaxed, the pressure changes by +1.17 and −1.07 GPa, which is a bulk modulus of 56.1 GPa. Each 1% of volume changes a by 0.22% and c by 0.56%.", "The r²SCAN gap changes by −35 meV when squeezed and by +35 meV when stretched, so dE/d ln V is 1.77 eV and dE/dP is −31.5 meV per GPa.", "The least direct gap changes by −33 meV when squeezed and by +32 meV when stretched, so its dE/d ln V is 1.64 eV and its dE/dP is −29.2 meV per GPa.", "Its elastic constants didn't settle whether the structure is mechanically stable, and these results are for it with its symmetry kept.", "The remaining notes are on the crystal's structure and ground state.", "At its size, the gap in r²SCAN is typically 20 to 40% too narrow, by our tests, and can be under half the real one."]}, "run_times": {"this_property": ["r²SCAN relaxation in a fixed cell, 5 runs (18 atoms, 150 k-points): from 12 s (1 step) to 14 s (3 steps) on 16 vCPUs (AMD EPYC), summing to 65 s.", "r²SCAN single point with band energies, 3 runs (18 atoms, bands at 30 k-points): from 8 s to 11 s (both of those: 36 k-points) on 16 vCPUs (AMD EPYC), summing to 28 s.", "Together these used 25 vCPU-minutes."]}}